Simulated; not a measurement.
{"material": "amorphous Ho₀.₇Ga₀.₃O₁.₅ on 4H-SiC", "family": "amorphous insulators on GaN and silicon carbide", "design": {"channel": "4H-SiC", "host": "Ho", "guest": "Ga", "share": 0.3, "nitrogen": 0}, "what": "one periodic stack of amorphous Ho₀.₇Ga₀.₃O₁.₅ and 4H-SiC(0001), with two interfaces", "formula": "Ga12Ho28C120H24O72Si120", "method": "Quenched from the melt with the learned potential PET-MAD, and partly relaxed in r²SCAN (our DFT code) with the channel's inner planes held. The barriers use this stack's line-up, HSE06 edges for the channel, and dielectric-dependent PBE0 edges for the vibrating glass. The channel is two mirrored halves, whose backs are capped with hydrogen and face each other across a gap.", "check_against_measurements": {"summary": "Barriers for holes were compared with 18 photoemission values from three groups, mostly of simple oxides on GaN. A change of insulator within one group's values was 0.63 eV off, against 1.03 eV for predicting no change, but among the metal oxides alone it was hardly better than predicting no change. Barriers for electrons failed the same check (1.6 eV off, no better than no change), and oxynitrides, the interface's own dipole and the other properties are unchecked.", "properties": {"barrier for holes": {"bar": "missed, with an error in a change of 0.63 eV, where 0.5 was allowed and predicting no change gives 1.03", "least_change_taken_as_resolved": "0.65 eV"}}, "failed": {"barrier for electrons": "an error in a change of 1.63 eV, against a bar of 0.50 and 1.60 for predicting no change"}}, "known_limit": "Against 12 measured cases on GaN and SiC, ten of this method's conduction edges were within about 0.8 eV, as often high as low. MgO's was about 3 eV too low, and that of an oxide of Al and Ti 1.5 eV too high. So a change in the barrier for electrons between insulators was no better than predicting none. Where our DFT code holds a lanthanide's 4f shell in the core, it uses pslibrary's PAW files with an added f projector. That projector was set by agreement with VASP, so a repeat in VASP isn't wholly independent.", "caveats": ["The learned potential treated Ho as Y. DFT has Ho with its 4f shell in the core, so the edges leave out any 4f levels.", "By our own rule, a cell is partly crystallised if its cations' strongest Bragg peak is over half a perfect crystal's. Glassy ones have 0.15 to 0.4 of it, and some lie between.", "The hybrid's gaps of these glasses can miss those of real films by about 2 eV either way. Silica's is 9.9 eV against a measured 8.9 (Afanas'ev and Stesmans, 2000), and MgO's barriers on GaN are 2.3 eV for holes and 0.1 for electrons, against a measured 1.2 and 2.8 (Supardan and colleagues, 2019)."], "quench_ps": 13.8, "partly_crystallised": false, "strongest_bragg_peak_of_the_cations": 0.24, "barriers_ev": {"electrons": -0.12, "holes": 2.352}, "r2scan_gap_at_one_k_point_ev": 2.585, "largest_force_left_ev_angstrom": 0.076, "structure_from_learned_potential": {"lattice_angstrom": [[9.228, 5.328, 0.0], [-9.228, 5.328, 0.0], [0.0, 0.0, 45.38]], "sites_fractional": [["Si", 0.9975, 0.5016, 0.6015], ["Si", 0.1634, 0.8295, 0.6031], ["Si", 0.9961, 0.9953, 0.6045], ["Si", 0.1633, 0.334, 0.6037], ["Si", 0.331, 0.6679, 0.6054], ["Si", 0.3285, 0.1627, 0.6048], ["Si", 0.4988, 0.4993, 0.606], ["Si", 0.6659, 0.8367, 0.6048], ["Si", 0.4965, 0.9996, 0.6032], ["Si", 0.6644, 0.3295, 0.6048], ["Si", 0.8322, 0.667, 0.6048], ["Si", 0.8336, 0.1654, 0.6031], ["C", 0.1664, 0.6656, 0.5894], ["C", 0.3299, 0.9989, 0.5898], ["C", 0.1635, 0.166, 0.591], ["C", 0.3326, 0.5005, 0.5916], ["C", 0.4973, 0.8325, 0.5905], ["C", 0.4975, 0.3315, 0.5914], ["C", 0.664, 0.667, 0.5914], ["C", 0.8327, 0.9995, 0.59], ["C", 0.6663, 0.1656, 0.5903], ["C", 0.8287, 0.4982, 0.5901], ["C", 0.9981, 0.8317, 0.5898], ["C", 0.998, 0.3333, 0.5894], ["Si", 0.1671, 0.6668, 0.5481], ["Si", 0.3326, 1.0, 0.5483], ["Si", 0.1662, 0.1665, 0.5488], ["Si", 0.3336, 0.5004, 0.549], ["Si", 0.4993, 0.8328, 0.5487], ["Si", 0.4996, 0.3332, 0.5491], ["Si", 0.6659, 0.6666, 0.5492], ["Si", 0.8332, 0.9996, 0.5484], ["Si", 0.6667, 0.1667, 0.5484], ["Si", 0.8319, 0.4996, 0.5484], ["Si", 0.9994, 0.833, 0.5485], ["Si", 0.9997, 0.3331, 0.548], ["C", 0.1667, 0.5, 0.5346], ["C", 0.3333, 0.8333, 0.5346], ["C", 0.1667, 1.0, 0.5346], ["C", 0.3333, 0.3333, 0.5346], ["C", 0.5, 0.6667, 0.5346], ["C", 0.5, 0.1667, 0.5346], ["C", 0.6667, 0.5, 0.5346], ["C", 0.8333, 0.8333, 0.5346], ["C", 0.6667, 1.0, 0.5346], ["C", 0.8333, 0.3333, 0.5346], ["C", 0.0, 0.6667, 0.5346], ["C", 0.0, 0.1667, 0.5346], ["Si", 0.1667, 0.5, 0.4929], ["Si", 0.3333, 0.8333, 0.4929], ["Si", 0.1667, 1.0, 0.4929], ["Si", 0.3333, 0.3333, 0.4929], ["Si", 0.5, 0.6667, 0.4929], ["Si", 0.5, 0.1667, 0.4929], ["Si", 0.6667, 0.5, 0.4929], ["Si", 0.8333, 0.8333, 0.4929], ["Si", 0.6667, 1.0, 0.4929], ["Si", 0.8333, 0.3333, 0.4929], ["Si", 0.0, 0.6667, 0.4929], ["Si", 0.0, 0.1667, 0.4929], ["C", 0.1667, 0.6667, 0.479], ["C", 0.3333, 0.0, 0.479], ["C", 0.1667, 0.1667, 0.479], ["C", 0.3333, 0.5, 0.479], ["C", 0.5, 0.8333, 0.479], ["C", 0.5, 0.3333, 0.479], ["C", 0.6667, 0.6667, 0.479], ["C", 0.8333, 0.0, 0.479], ["C", 0.6667, 0.1667, 0.479], ["C", 0.8333, 0.5, 0.479], ["C", 0.0, 0.8333, 0.479], ["C", 0.0, 0.3333, 0.479], ["Si", 0.1667, 0.6667, 0.4374], ["Si", 0.3333, 0.0, 0.4374], ["Si", 0.1667, 0.1667, 0.4374], ["Si", 0.3333, 0.5, 0.4374], ["Si", 0.5, 0.8333, 0.4374], ["Si", 0.5, 0.3333, 0.4374], ["Si", 0.6667, 0.6667, 0.4374], ["Si", 0.8333, 0.0, 0.4374], ["Si", 0.6667, 0.1667, 0.4374], ["Si", 0.8333, 0.5, 0.4374], ["Si", 0.0, 0.8333, 0.4374], ["Si", 0.0, 0.3333, 0.4374], ["C", 1.0, 0.5, 0.4237], ["C", 0.1667, 0.8333, 0.4237], ["C", 0.0, 0.0, 0.4237], ["C", 0.1667, 0.3333, 0.4237], ["C", 0.3333, 0.6667, 0.4237], ["C", 0.3333, 0.1667, 0.4237], ["C", 0.5, 0.5, 0.4237], ["C", 0.6667, 0.8333, 0.4237], ["C", 0.5, 1.0, 0.4237], ["C", 0.6667, 0.3333, 0.4237], ["C", 0.8333, 0.6667, 0.4237], ["C", 0.8333, 0.1667, 0.4237], ["Si", 1.0, 0.5, 0.3819], ["Si", 0.1667, 0.8333, 0.3819], ["Si", 0.0, 0.0, 0.3819], ["Si", 0.1667, 0.3333, 0.3819], ["Si", 0.3333, 0.6667, 0.3819], ["Si", 0.3333, 0.1667, 0.3819], ["Si", 0.5, 0.5, 0.3819], ["Si", 0.6667, 0.8333, 0.3819], ["Si", 0.5, 1.0, 0.3819], ["Si", 0.6667, 0.3333, 0.3819], ["Si", 0.8333, 0.6667, 0.3819], ["Si", 0.8333, 0.1667, 0.3819], ["C", 0.1667, 0.6667, 0.368], ["C", 0.3333, 0.0, 0.368], ["C", 0.1667, 0.1667, 0.368], ["C", 0.3333, 0.5, 0.368], ["C", 0.5, 0.8333, 0.368], ["C", 0.5, 0.3333, 0.368], ["C", 0.6667, 0.6667, 0.368], ["C", 0.8333, 0.0, 0.368], ["C", 0.6667, 0.1667, 0.368], ["C", 0.8333, 0.5, 0.368], ["C", 0.0, 0.8333, 0.368], ["C", 0.0, 0.3333, 0.368], ["H", 0.1667, 0.6667, 0.3445], ["H", 0.3333, 0.0, 0.3445], ["H", 0.1667, 0.1667, 0.3445], ["H", 0.3333, 0.5, 0.3445], ["H", 0.5, 0.8333, 0.3445], ["H", 0.5, 0.3333, 0.3445], ["H", 0.6667, 0.6667, 0.3445], ["H", 0.8333, 0.0, 0.3445], ["H", 0.6667, 0.1667, 0.3445], ["H", 0.8333, 0.5, 0.3445], ["H", 0.0, 0.8333, 0.3445], ["H", 0.0, 0.3333, 0.3445], ["Si", 0.9996, 0.5028, 0.9991], ["Si", 0.1701, 0.836, 0.9985], ["Si", 0.0022, 0.0068, 0.9992], ["Si", 0.1657, 0.3403, 0.9996], ["Si", 0.3414, 0.6729, 1.0], ["Si", 0.3329, 0.1699, 0.9991], ["Si", 0.5043, 0.5077, 0.9988], ["Si", 0.6754, 0.8465, 0.9998], ["Si", 0.5017, 0.001, 0.0002], ["Si", 0.6663, 0.3336, 0.0007], ["Si", 0.8395, 0.6723, 0.0003], ["Si", 0.8349, 0.1755, 0.0009], ["C", 0.1704, 0.6699, 0.0129], ["C", 0.3344, 0.0035, 0.0131], ["C", 0.1677, 0.1717, 0.0129], ["C", 0.3371, 0.504, 0.0133], ["C", 0.5057, 0.8375, 0.0142], ["C", 0.5001, 0.338, 0.013], ["C", 0.6707, 0.6739, 0.0125], ["C", 0.8388, 0.0083, 0.014], ["C", 0.6664, 0.1688, 0.0146], ["C", 0.8332, 0.5024, 0.0138], ["C", 0.0049, 0.8402, 0.0131], ["C", 0.0011, 0.3392, 0.0144], ["Si", 0.1673, 0.6672, 0.0549], ["Si", 0.3332, 0.0005, 0.055], ["Si", 0.1666, 0.1672, 0.0551], ["Si", 0.334, 0.5006, 0.0552], ["Si", 0.501, 0.8339, 0.0556], ["Si", 0.4997, 0.3342, 0.0551], ["Si", 0.6669, 0.6677, 0.055], ["Si", 0.8344, 0.0013, 0.0556], ["Si", 0.6665, 0.167, 0.0557], ["Si", 0.8334, 0.5002, 0.0554], ["Si", 0.0013, 0.8349, 0.0551], ["Si", 0.0003, 0.3346, 0.0555], ["C", 0.1667, 0.5, 0.0692], ["C", 0.3333, 0.8333, 0.0692], ["C", 0.1667, 1.0, 0.0692], ["C", 0.3333, 0.3333, 0.0692], ["C", 0.5, 0.6667, 0.0692], ["C", 0.5, 0.1667, 0.0692], ["C", 0.6667, 0.5, 0.0692], ["C", 0.8333, 0.8333, 0.0692], ["C", 0.6667, 1.0, 0.0692], ["C", 0.8333, 0.3333, 0.0692], ["C", 0.0, 0.6667, 0.0692], ["C", 0.0, 0.1667, 0.0692], ["Si", 0.1667, 0.5, 0.111], ["Si", 0.3333, 0.8333, 0.111], ["Si", 0.1667, 1.0, 0.111], ["Si", 0.3333, 0.3333, 0.111], ["Si", 0.5, 0.6667, 0.111], ["Si", 0.5, 0.1667, 0.111], ["Si", 0.6667, 0.5, 0.111], ["Si", 0.8333, 0.8333, 0.111], ["Si", 0.6667, 1.0, 0.111], ["Si", 0.8333, 0.3333, 0.111], ["Si", 0.0, 0.6667, 0.111], ["Si", 0.0, 0.1667, 0.111], ["C", 0.1667, 0.6667, 0.1249], ["C", 0.3333, 0.0, 0.1249], ["C", 0.1667, 0.1667, 0.1249], ["C", 0.3333, 0.5, 0.1249], ["C", 0.5, 0.8333, 0.1249], ["C", 0.5, 0.3333, 0.1249], ["C", 0.6667, 0.6667, 0.1249], ["C", 0.8333, 0.0, 0.1249], ["C", 0.6667, 0.1667, 0.1249], ["C", 0.8333, 0.5, 0.1249], ["C", 0.0, 0.8333, 0.1249], ["C", 0.0, 0.3333, 0.1249], ["Si", 0.1667, 0.6667, 0.1665], ["Si", 0.3333, 0.0, 0.1665], ["Si", 0.1667, 0.1667, 0.1665], ["Si", 0.3333, 0.5, 0.1665], ["Si", 0.5, 0.8333, 0.1665], ["Si", 0.5, 0.3333, 0.1665], ["Si", 0.6667, 0.6667, 0.1665], ["Si", 0.8333, 0.0, 0.1665], ["Si", 0.6667, 0.1667, 0.1665], ["Si", 0.8333, 0.5, 0.1665], ["Si", 0.0, 0.8333, 0.1665], ["Si", 0.0, 0.3333, 0.1665], ["C", 1.0, 0.5, 0.1802], ["C", 0.1667, 0.8333, 0.1802], ["C", 0.0, 0.0, 0.1802], ["C", 0.1667, 0.3333, 0.1802], ["C", 0.3333, 0.6667, 0.1802], ["C", 0.3333, 0.1667, 0.1802], ["C", 0.5, 0.5, 0.1802], ["C", 0.6667, 0.8333, 0.1802], ["C", 0.5, 1.0, 0.1802], ["C", 0.6667, 0.3333, 0.1802], ["C", 0.8333, 0.6667, 0.1802], ["C", 0.8333, 0.1667, 0.1802], ["Si", 1.0, 0.5, 0.2219], ["Si", 0.1667, 0.8333, 0.2219], ["Si", 0.0, 0.0, 0.2219], ["Si", 0.1667, 0.3333, 0.2219], ["Si", 0.3333, 0.6667, 0.2219], ["Si", 0.3333, 0.1667, 0.2219], ["Si", 0.5, 0.5, 0.2219], ["Si", 0.6667, 0.8333, 0.2219], ["Si", 0.5, 1.0, 0.2219], ["Si", 0.6667, 0.3333, 0.2219], ["Si", 0.8333, 0.6667, 0.2219], ["Si", 0.8333, 0.1667, 0.2219], ["C", 0.1667, 0.6667, 0.2358], ["C", 0.3333, 0.0, 0.2358], ["C", 0.1667, 0.1667, 0.2358], ["C", 0.3333, 0.5, 0.2358], ["C", 0.5, 0.8333, 0.2358], ["C", 0.5, 0.3333, 0.2358], ["C", 0.6667, 0.6667, 0.2358], ["C", 0.8333, 0.0, 0.2358], ["C", 0.6667, 0.1667, 0.2358], ["C", 0.8333, 0.5, 0.2358], ["C", 0.0, 0.8333, 0.2358], ["C", 0.0, 0.3333, 0.2358], ["H", 0.1667, 0.6667, 0.2594], ["H", 0.3333, 0.0, 0.2594], ["H", 0.1667, 0.1667, 0.2594], ["H", 0.3333, 0.5, 0.2594], ["H", 0.5, 0.8333, 0.2594], ["H", 0.5, 0.3333, 0.2594], ["H", 0.6667, 0.6667, 0.2594], ["H", 0.8333, 0.0, 0.2594], ["H", 0.6667, 0.1667, 0.2594], ["H", 0.8333, 0.5, 0.2594], ["H", 0.0, 0.8333, 0.2594], ["H", 0.0, 0.3333, 0.2594], ["O", 0.7561, 0.6496, 0.7927], ["Ho", 0.8071, 0.2598, 0.8767], ["Ho", 0.7108, 0.5021, 0.9343], ["O", 0.2069, 0.8539, 0.753], ["Ho", 0.1708, 0.634, 0.9359], ["O", 0.5046, 0.3399, 0.9119], ["O", 0.5125, 0.5191, 0.9611], ["Ho", 0.7744, 0.7947, 0.8692], ["O", 0.6715, 0.8583, 0.6406], ["O", 0.5255, 0.9399, 0.7413], ["O", 0.2359, 0.2723, 0.891], ["O", 0.0438, 0.122, 0.7875], ["Ga", 0.6783, 0.1037, 0.7246], ["Ho", 0.3078, 0.3242, 0.6723], ["Ho", 0.134, 0.8227, 0.8595], ["O", 0.8698, 0.1478, 0.7286], ["O", 0.3964, 0.1444, 0.8402], ["Ho", 0.8775, 0.5343, 0.8035], ["O", 0.1367, 0.906, 0.8097], ["O", 0.1524, 0.3402, 0.6407], ["O", 0.1359, 0.4127, 0.7606], ["O", 0.8321, 0.1811, 0.965], ["Ho", 0.2701, 0.1533, 0.7982], ["Ho", 0.0045, 0.8392, 0.9309], ["O", 0.5274, 0.3387, 0.7896], ["O", 0.1136, 0.6404, 0.8172], ["O", 0.0103, 0.4244, 0.693], ["Ga", 0.0164, 0.7589, 0.7373], ["O", 0.6604, 0.3185, 0.6414], ["O", 0.0444, 0.7581, 0.6978], ["O", 0.3019, 0.406, 0.7147], ["Ga", 0.3114, 0.5519, 0.7409], ["O", 0.0943, 0.1206, 0.6913], ["O", 0.6754, 0.2674, 0.7362], ["O", 0.6818, 0.5577, 0.7159], ["Ho", 0.8521, 0.015, 0.6747], ["O", 0.7485, 0.7133, 0.9142], ["O", 0.164, 0.3482, 0.964], ["O", 0.4294, 0.9568, 0.7985], ["O", 0.4889, 0.2797, 0.6885], ["Ga", 0.7661, 0.5195, 0.8657], ["O", 0.6758, 0.0828, 0.8415], ["O", 0.8161, 0.4521, 0.8981], ["O", 0.9012, 0.6867, 0.8473], ["O", 0.33, 0.5862, 0.9064], ["O", 0.4949, 0.4904, 0.6428], ["Ho", 0.4985, 0.1445, 0.936], ["Ga", 0.3862, 0.6761, 0.87], ["O", 0.3606, 0.6817, 0.9638], ["Ho", 0.5147, 0.3489, 0.7382], ["O", 0.4833, 0.5711, 0.7591], ["Ga", 0.5413, 0.9671, 0.8695], ["Ho", 0.9228, 0.876, 0.7969], ["O", 0.3013, 0.3442, 0.823], ["O", 0.3128, 0.6875, 0.7109], ["O", 0.8502, 0.6771, 0.9645], ["Ho", 0.6947, 0.7406, 0.7386], ["Ho", 0.9197, 0.3833, 0.7407], ["O", 0.4996, 0.9931, 0.9647], ["Ho", 0.5818, 0.1893, 0.8116], ["Ga", 0.9888, 0.3433, 0.6571], ["O", 0.8354, 0.31, 0.7896], ["Ho", 0.5043, 0.8414, 0.6721], ["O", 0.1569, 0.8159, 0.6389], ["Ga", 0.5115, 0.8597, 0.7797], ["Ga", 0.2329, 0.8039, 0.7922], ["O", 0.3311, 0.1731, 0.9625], ["Ho", 0.152, 0.9644, 0.6712], ["Ho", 0.037, 0.1349, 0.8708], ["O", 0.7381, 0.3717, 0.8411], ["O", 0.3172, 0.151, 0.6412], ["Ho", 0.1057, 0.1951, 0.7383], ["O", 0.3507, 0.948, 0.6894], ["O", 0.8522, 0.1734, 0.6401], ["O", 0.9519, 0.5885, 0.7574], ["O", 0.878, 0.1049, 0.9049], ["O", 0.1665, 0.8283, 0.9621], ["O", 0.9896, 0.9838, 0.6405], ["Ho", 0.313, 0.3391, 0.9348], ["O", 0.3493, 0.8311, 0.8654], ["O", 0.6789, 0.8413, 0.6992], ["Ho", 0.5441, 0.7175, 0.9318], ["O", 0.6105, 0.5503, 0.8568], ["O", 0.0226, 0.9299, 0.8852], ["O", 0.9921, 0.2899, 0.8443], ["O", 0.0984, 0.734, 0.9045], ["Ho", 0.4222, 0.3246, 0.865], ["Ho", 0.1443, 0.653, 0.6733], ["O", 0.9944, 0.5042, 0.9635], ["O", 0.8303, 0.6613, 0.6402], ["O", 0.8819, 0.9714, 0.8375], ["O", 0.5932, 0.1094, 0.8968], ["O", 0.697, 0.8962, 0.7841], ["O", 0.695, 0.8744, 0.9629], ["O", 0.4923, 0.0032, 0.639], ["O", 0.2936, 0.1815, 0.7513], ["O", 0.3292, 0.6927, 0.7757], ["O", 0.9327, 0.8669, 0.7473], ["Ga", 0.856, 0.0535, 0.9442], ["O", 0.6507, 0.0844, 0.6846], ["Ho", 0.8552, 0.1268, 0.8073], ["Ho", 0.5284, 0.5397, 0.8054], ["Ho", 0.18, 0.4671, 0.8111], ["O", 0.9933, 0.0097, 0.9616], ["O", 0.3286, 0.6758, 0.6419], ["O", 0.581, 0.8195, 0.8836], ["Ho", 0.6816, 0.507, 0.6701], ["Ga", 0.3397, 0.8672, 0.7261], ["Ga", 0.5281, 0.1497, 0.6673], ["O", 0.9994, 0.5006, 0.6378], ["O", 0.3903, 0.6167, 0.8333], ["O", 0.655, 0.3222, 0.9645]]}, "structure_after_r2scan": {"lattice_angstrom": [[9.228, 5.328, 0.0], [-9.228, 5.328, 0.0], [0.0, 0.0, 45.38]], "sites_fractional": [["Si", 0.9976, 0.499, 0.602], ["Si", 0.1615, 0.8251, 0.6032], ["Si", 0.9956, 0.9919, 0.6048], ["Si", 0.1628, 0.3307, 0.604], ["Si", 0.3304, 0.6648, 0.6054], ["Si", 0.3262, 0.158, 0.605], ["Si", 0.4968, 0.4952, 0.6062], ["Si", 0.6651, 0.8342, 0.6048], ["Si", 0.495, 0.9966, 0.6035], ["Si", 0.6653, 0.3281, 0.6045], ["Si", 0.8307, 0.6641, 0.605], ["Si", 0.8332, 0.1625, 0.6035], ["C", 0.1656, 0.6626, 0.5894], ["C", 0.3287, 0.9954, 0.59], ["C", 0.1627, 0.1633, 0.5911], ["C", 0.3317, 0.4974, 0.5917], ["C", 0.4967, 0.8304, 0.5907], ["C", 0.4967, 0.3281, 0.5918], ["C", 0.6625, 0.6641, 0.5917], ["C", 0.8325, 0.9972, 0.5902], ["C", 0.6656, 0.1629, 0.5906], ["C", 0.8294, 0.4965, 0.5903], ["C", 0.997, 0.8287, 0.5899], ["C", 0.9976, 0.3308, 0.5898], ["Si", 0.167, 0.6662, 0.5482], ["Si", 0.3322, 0.9992, 0.5485], ["Si", 0.1659, 0.1659, 0.5489], ["Si", 0.3335, 0.4999, 0.5491], ["Si", 0.4991, 0.8325, 0.5488], ["Si", 0.4993, 0.3325, 0.5492], ["Si", 0.6656, 0.6661, 0.5493], ["Si", 0.8333, 0.9994, 0.5485], ["Si", 0.6667, 0.1661, 0.5486], ["Si", 0.8323, 0.4995, 0.5485], ["Si", 0.9992, 0.8325, 0.5486], ["Si", 0.9997, 0.3326, 0.5482], ["C", 0.1667, 0.5, 0.5346], ["C", 0.3333, 0.8333, 0.5346], ["C", 0.1667, 1.0, 0.5346], ["C", 0.3333, 0.3333, 0.5346], ["C", 0.5, 0.6667, 0.5346], ["C", 0.5, 0.1667, 0.5346], ["C", 0.6667, 0.5, 0.5346], ["C", 0.8333, 0.8333, 0.5346], ["C", 0.6667, 1.0, 0.5346], ["C", 0.8333, 0.3333, 0.5346], ["C", 0.0, 0.6667, 0.5346], ["C", 0.0, 0.1667, 0.5346], ["Si", 0.1667, 0.5, 0.4929], ["Si", 0.3333, 0.8333, 0.4929], ["Si", 0.1667, 1.0, 0.4929], ["Si", 0.3333, 0.3333, 0.4929], ["Si", 0.5, 0.6667, 0.4929], ["Si", 0.5, 0.1667, 0.4929], ["Si", 0.6667, 0.5, 0.4929], ["Si", 0.8333, 0.8333, 0.4929], ["Si", 0.6667, 1.0, 0.4929], ["Si", 0.8333, 0.3333, 0.4929], ["Si", 0.0, 0.6667, 0.4929], ["Si", 0.0, 0.1667, 0.4929], ["C", 0.1667, 0.6667, 0.479], ["C", 0.3333, 0.0, 0.479], ["C", 0.1667, 0.1667, 0.479], ["C", 0.3333, 0.5, 0.479], ["C", 0.5, 0.8333, 0.479], ["C", 0.5, 0.3333, 0.479], ["C", 0.6667, 0.6667, 0.479], ["C", 0.8333, 0.0, 0.479], ["C", 0.6667, 0.1667, 0.479], ["C", 0.8333, 0.5, 0.479], ["C", 0.0, 0.8333, 0.479], ["C", 0.0, 0.3333, 0.479], ["Si", 0.1667, 0.6667, 0.4374], ["Si", 0.3333, 0.0, 0.4374], ["Si", 0.1667, 0.1667, 0.4374], ["Si", 0.3333, 0.5, 0.4374], ["Si", 0.5, 0.8333, 0.4374], ["Si", 0.5, 0.3333, 0.4374], ["Si", 0.6667, 0.6667, 0.4374], ["Si", 0.8333, 0.0, 0.4374], ["Si", 0.6667, 0.1667, 0.4374], ["Si", 0.8333, 0.5, 0.4374], ["Si", 0.0, 0.8333, 0.4374], ["Si", 0.0, 0.3333, 0.4374], ["C", 1.0, 0.5, 0.4237], ["C", 0.1667, 0.8333, 0.4237], ["C", 0.0, 0.0, 0.4237], ["C", 0.1667, 0.3333, 0.4237], ["C", 0.3333, 0.6667, 0.4237], ["C", 0.3333, 0.1667, 0.4237], ["C", 0.5, 0.5, 0.4237], ["C", 0.6667, 0.8333, 0.4237], ["C", 0.5, 1.0, 0.4237], ["C", 0.6667, 0.3333, 0.4237], ["C", 0.8333, 0.6667, 0.4237], ["C", 0.8333, 0.1667, 0.4237], ["Si", 1.0, 0.5, 0.3819], ["Si", 0.1667, 0.8333, 0.3819], ["Si", 0.0, 0.0, 0.3819], ["Si", 0.1667, 0.3333, 0.3819], ["Si", 0.3333, 0.6667, 0.3819], ["Si", 0.3333, 0.1667, 0.3819], ["Si", 0.5, 0.5, 0.3819], ["Si", 0.6667, 0.8333, 0.3819], ["Si", 0.5, 1.0, 0.3819], ["Si", 0.6667, 0.3333, 0.3819], ["Si", 0.8333, 0.6667, 0.3819], ["Si", 0.8333, 0.1667, 0.3819], ["C", 0.1667, 0.6667, 0.368], ["C", 0.3333, 0.0, 0.368], ["C", 0.1667, 0.1667, 0.368], ["C", 0.3333, 0.5, 0.368], ["C", 0.5, 0.8333, 0.368], ["C", 0.5, 0.3333, 0.368], ["C", 0.6667, 0.6667, 0.368], ["C", 0.8333, 0.0, 0.368], ["C", 0.6667, 0.1667, 0.368], ["C", 0.8333, 0.5, 0.368], ["C", 0.0, 0.8333, 0.368], ["C", 0.0, 0.3333, 0.368], ["H", 0.1667, 0.6667, 0.3445], ["H", 0.3333, 0.0, 0.3445], ["H", 0.1667, 0.1667, 0.3445], ["H", 0.3333, 0.5, 0.3445], ["H", 0.5, 0.8333, 0.3445], ["H", 0.5, 0.3333, 0.3445], ["H", 0.6667, 0.6667, 0.3445], ["H", 0.8333, 0.0, 0.3445], ["H", 0.6667, 0.1667, 0.3445], ["H", 0.8333, 0.5, 0.3445], ["H", 0.0, 0.8333, 0.3445], ["H", 0.0, 0.3333, 0.3445], ["Si", 0.9984, 0.4989, 0.9993], ["Si", 0.1697, 0.8326, 0.9983], ["Si", 0.0017, 0.0025, 0.9991], ["Si", 0.1658, 0.3371, 0.9992], ["Si", 0.3422, 0.6704, 0.9999], ["Si", 0.3328, 0.1669, 0.9988], ["Si", 0.5035, 0.5033, 0.9987], ["Si", 0.6738, 0.8422, 0.9999], ["Si", 0.5013, 0.9985, 0.0001], ["Si", 0.6656, 0.3299, 0.0007], ["Si", 0.8377, 0.6679, 0.0002], ["Si", 0.8348, 0.1719, 0.0006], ["C", 0.1703, 0.667, 0.0126], ["C", 0.3337, 0.0007, 0.0129], ["C", 0.1674, 0.1686, 0.0126], ["C", 0.3368, 0.5013, 0.0132], ["C", 0.5052, 0.8354, 0.0142], ["C", 0.4999, 0.3349, 0.0129], ["C", 0.6698, 0.6706, 0.0124], ["C", 0.8381, 0.0048, 0.0138], ["C", 0.6667, 0.1662, 0.0145], ["C", 0.8325, 0.4993, 0.0138], ["C", 0.0039, 0.8363, 0.0128], ["C", 0.0011, 0.3359, 0.0142], ["Si", 0.1674, 0.6666, 0.0548], ["Si", 0.3329, 0.9999, 0.0549], ["Si", 0.1666, 0.1667, 0.0549], ["Si", 0.334, 0.5, 0.0551], ["Si", 0.501, 0.8336, 0.0556], ["Si", 0.4995, 0.3336, 0.055], ["Si", 0.6666, 0.6671, 0.055], ["Si", 0.8343, 0.0008, 0.0555], ["Si", 0.6666, 0.1665, 0.0557], ["Si", 0.8331, 0.4995, 0.0554], ["Si", 0.0011, 0.8342, 0.055], ["Si", 0.0002, 0.3339, 0.0554], ["C", 0.1667, 0.5, 0.0692], ["C", 0.3333, 0.8333, 0.0692], ["C", 0.1667, 1.0, 0.0692], ["C", 0.3333, 0.3333, 0.0692], ["C", 0.5, 0.6667, 0.0692], ["C", 0.5, 0.1667, 0.0692], ["C", 0.6667, 0.5, 0.0692], ["C", 0.8333, 0.8333, 0.0692], ["C", 0.6667, 1.0, 0.0692], ["C", 0.8333, 0.3333, 0.0692], ["C", 0.0, 0.6667, 0.0692], ["C", 0.0, 0.1667, 0.0692], ["Si", 0.1667, 0.5, 0.111], ["Si", 0.3333, 0.8333, 0.111], ["Si", 0.1667, 1.0, 0.111], ["Si", 0.3333, 0.3333, 0.111], ["Si", 0.5, 0.6667, 0.111], ["Si", 0.5, 0.1667, 0.111], ["Si", 0.6667, 0.5, 0.111], ["Si", 0.8333, 0.8333, 0.111], ["Si", 0.6667, 1.0, 0.111], ["Si", 0.8333, 0.3333, 0.111], ["Si", 0.0, 0.6667, 0.111], ["Si", 0.0, 0.1667, 0.111], ["C", 0.1667, 0.6667, 0.1249], ["C", 0.3333, 0.0, 0.1249], ["C", 0.1667, 0.1667, 0.1249], ["C", 0.3333, 0.5, 0.1249], ["C", 0.5, 0.8333, 0.1249], ["C", 0.5, 0.3333, 0.1249], ["C", 0.6667, 0.6667, 0.1249], ["C", 0.8333, 0.0, 0.1249], ["C", 0.6667, 0.1667, 0.1249], ["C", 0.8333, 0.5, 0.1249], ["C", 0.0, 0.8333, 0.1249], ["C", 0.0, 0.3333, 0.1249], ["Si", 0.1667, 0.6667, 0.1665], ["Si", 0.3333, 0.0, 0.1665], ["Si", 0.1667, 0.1667, 0.1665], ["Si", 0.3333, 0.5, 0.1665], ["Si", 0.5, 0.8333, 0.1665], ["Si", 0.5, 0.3333, 0.1665], ["Si", 0.6667, 0.6667, 0.1665], ["Si", 0.8333, 0.0, 0.1665], ["Si", 0.6667, 0.1667, 0.1665], ["Si", 0.8333, 0.5, 0.1665], ["Si", 0.0, 0.8333, 0.1665], ["Si", 0.0, 0.3333, 0.1665], ["C", 1.0, 0.5, 0.1802], ["C", 0.1667, 0.8333, 0.1802], ["C", 0.0, 0.0, 0.1802], ["C", 0.1667, 0.3333, 0.1802], ["C", 0.3333, 0.6667, 0.1802], ["C", 0.3333, 0.1667, 0.1802], ["C", 0.5, 0.5, 0.1802], ["C", 0.6667, 0.8333, 0.1802], ["C", 0.5, 1.0, 0.1802], ["C", 0.6667, 0.3333, 0.1802], ["C", 0.8333, 0.6667, 0.1802], ["C", 0.8333, 0.1667, 0.1802], ["Si", 1.0, 0.5, 0.2219], ["Si", 0.1667, 0.8333, 0.2219], ["Si", 0.0, 0.0, 0.2219], ["Si", 0.1667, 0.3333, 0.2219], ["Si", 0.3333, 0.6667, 0.2219], ["Si", 0.3333, 0.1667, 0.2219], ["Si", 0.5, 0.5, 0.2219], ["Si", 0.6667, 0.8333, 0.2219], ["Si", 0.5, 1.0, 0.2219], ["Si", 0.6667, 0.3333, 0.2219], ["Si", 0.8333, 0.6667, 0.2219], ["Si", 0.8333, 0.1667, 0.2219], ["C", 0.1667, 0.6667, 0.2358], ["C", 0.3333, 0.0, 0.2358], ["C", 0.1667, 0.1667, 0.2358], ["C", 0.3333, 0.5, 0.2358], ["C", 0.5, 0.8333, 0.2358], ["C", 0.5, 0.3333, 0.2358], ["C", 0.6667, 0.6667, 0.2358], ["C", 0.8333, 0.0, 0.2358], ["C", 0.6667, 0.1667, 0.2358], ["C", 0.8333, 0.5, 0.2358], ["C", 0.0, 0.8333, 0.2358], ["C", 0.0, 0.3333, 0.2358], ["H", 0.1667, 0.6667, 0.2594], ["H", 0.3333, 0.0, 0.2594], ["H", 0.1667, 0.1667, 0.2594], ["H", 0.3333, 0.5, 0.2594], ["H", 0.5, 0.8333, 0.2594], ["H", 0.5, 0.3333, 0.2594], ["H", 0.6667, 0.6667, 0.2594], ["H", 0.8333, 0.0, 0.2594], ["H", 0.6667, 0.1667, 0.2594], ["H", 0.8333, 0.5, 0.2594], ["H", 0.0, 0.8333, 0.2594], ["H", 0.0, 0.3333, 0.2594], ["O", 0.7496, 0.6215, 0.796], ["Ho", 0.796, 0.2284, 0.8768], ["Ho", 0.7114, 0.4902, 0.9339], ["O", 0.1956, 0.8174, 0.7534], ["Ho", 0.1704, 0.624, 0.9374], ["O", 0.504, 0.3331, 0.9114], ["O", 0.512, 0.5112, 0.9608], ["Ho", 0.7667, 0.7622, 0.8684], ["O", 0.6701, 0.8562, 0.6405], ["O", 0.5204, 0.9134, 0.7412], ["O", 0.2256, 0.233, 0.892], ["O", 0.0366, 0.0923, 0.7875], ["Ga", 0.6721, 0.0819, 0.7253], ["Ho", 0.3023, 0.3063, 0.6722], ["Ho", 0.1206, 0.792, 0.8608], ["O", 0.8649, 0.1268, 0.7283], ["O", 0.3943, 0.1215, 0.84], ["Ho", 0.8707, 0.5047, 0.8039], ["O", 0.1282, 0.8749, 0.8104], ["O", 0.153, 0.3337, 0.6412], ["O", 0.1309, 0.3849, 0.7614], ["O", 0.8324, 0.1742, 0.9647], ["Ho", 0.2634, 0.1229, 0.7982], ["Ho", 0.9985, 0.8244, 0.9316], ["O", 0.5192, 0.3103, 0.7893], ["O", 0.1045, 0.6065, 0.8168], ["O", 0.0088, 0.4134, 0.6937], ["Ga", 0.005, 0.7287, 0.737], ["O", 0.6667, 0.3203, 0.6415], ["O", 0.0297, 0.7372, 0.6972], ["O", 0.3018, 0.3744, 0.7165], ["Ga", 0.3078, 0.5227, 0.7419], ["O", 0.0915, 0.1037, 0.6918], ["O", 0.6711, 0.2468, 0.7366], ["O", 0.6701, 0.5384, 0.7159], ["Ho", 0.8498, 0.0038, 0.6741], ["O", 0.745, 0.6969, 0.9139], ["O", 0.1663, 0.3447, 0.9636], ["O", 0.4224, 0.9298, 0.7988], ["O", 0.486, 0.261, 0.6881], ["Ga", 0.7527, 0.4833, 0.8656], ["O", 0.6676, 0.0542, 0.8417], ["O", 0.8011, 0.4173, 0.8984], ["O", 0.8938, 0.6521, 0.849], ["O", 0.3268, 0.5581, 0.908], ["O", 0.4901, 0.4802, 0.6432], ["Ho", 0.4994, 0.1403, 0.936], ["Ga", 0.3789, 0.6461, 0.871], ["O", 0.3641, 0.6789, 0.9637], ["Ho", 0.5068, 0.3269, 0.7378], ["O", 0.4818, 0.546, 0.7597], ["Ga", 0.5301, 0.9387, 0.8697], ["Ho", 0.9166, 0.8484, 0.7968], ["O", 0.2931, 0.3121, 0.8228], ["O", 0.3085, 0.6527, 0.7118], ["O", 0.8456, 0.6672, 0.9643], ["Ho", 0.6866, 0.7225, 0.7379], ["Ho", 0.9146, 0.3576, 0.7412], ["O", 0.4988, 0.9908, 0.9647], ["Ho", 0.5752, 0.1621, 0.8116], ["Ga", 0.9893, 0.3378, 0.6574], ["O", 0.8306, 0.2812, 0.7895], ["Ho", 0.5016, 0.8307, 0.6719], ["O", 0.1527, 0.8068, 0.6389], ["Ga", 0.5071, 0.8348, 0.78], ["Ga", 0.225, 0.7729, 0.7929], ["O", 0.3331, 0.1703, 0.962], ["Ho", 0.1495, 0.9487, 0.6715], ["Ho", 0.0255, 0.1058, 0.8715], ["O", 0.733, 0.3404, 0.8406], ["O", 0.3098, 0.1404, 0.6413], ["Ho", 0.103, 0.1719, 0.7387], ["O", 0.3269, 0.8932, 0.6897], ["O", 0.8512, 0.1679, 0.6406], ["O", 0.9382, 0.559, 0.7577], ["O", 0.8715, 0.0855, 0.9049], ["O", 0.1643, 0.8207, 0.9618], ["O", 0.9894, 0.9773, 0.6407], ["Ho", 0.3115, 0.3328, 0.9339], ["O", 0.3371, 0.799, 0.8669], ["O", 0.6773, 0.8258, 0.6984], ["Ho", 0.5435, 0.7024, 0.9325], ["O", 0.6016, 0.5189, 0.8564], ["O", 0.0127, 0.902, 0.8846], ["O", 0.9848, 0.2602, 0.8442], ["O", 0.0847, 0.7092, 0.9057], ["Ho", 0.4099, 0.2966, 0.8651], ["Ho", 0.1463, 0.6463, 0.6738], ["O", 0.9917, 0.498, 0.9635], ["O", 0.8252, 0.6555, 0.6405], ["O", 0.8746, 0.9416, 0.8374], ["O", 0.5807, 0.0838, 0.8966], ["O", 0.6927, 0.8727, 0.7842], ["O", 0.6915, 0.8647, 0.9627], ["O", 0.4902, 0.9986, 0.6396], ["O", 0.2872, 0.1531, 0.7517], ["O", 0.3271, 0.667, 0.7761], ["O", 0.9199, 0.8346, 0.7479], ["Ga", 0.8521, 0.042, 0.9449], ["O", 0.646, 0.0697, 0.6851], ["Ho", 0.8488, 0.0977, 0.8077], ["Ho", 0.5208, 0.5074, 0.8055], ["Ho", 0.1694, 0.4323, 0.8121], ["O", 0.9911, 0.9997, 0.9614], ["O", 0.3285, 0.6711, 0.6419], ["O", 0.5746, 0.7916, 0.8829], ["Ho", 0.6763, 0.5024, 0.6697], ["Ga", 0.3305, 0.8285, 0.7272], ["Ga", 0.5471, 0.1536, 0.6658], ["O", 0.0014, 0.496, 0.6385], ["O", 0.3766, 0.5795, 0.8346], ["O", 0.6531, 0.3154, 0.9645]]}, "definitions": "The barrier for holes is the channel's valence edge less the insulator's, and that for electrons is the insulator's conduction edge less the channel's. By our own rule, the glass's valence edge passes over one filled level for every 20 anions, which in oxides usually puts it 0.2 to 0.7 eV under the highest, and with nitrogen can put it further. Its conduction edge passes over up to as many empty levels that are spread over fewer than ten atoms.", "run_times": ["r²SCAN and HSE06 on the channel's crystal in our DFT code (8 atoms): 8 s on 16 vCPUs (Intel Xeon).", "melt, quench and vibrations of the glass with PET-MAD, 6 runs (100 atoms): 2,254 to 2,942 s each on 4 vCPUs (AMD EPYC).", "r²SCAN relaxation of the glass in our DFT code, 6 runs (100 atoms): 134 to 312 s each on 16 vCPUs (AMD EPYC, Intel Xeon).", "levels of the glass in our DFT code, once with HSE06 and twice with dielectric-dependent PBE0, 6 runs (100 atoms): 242 to 301 s each on 16 vCPUs (AMD EPYC).", "melt and quench of the insulator on the channel with PET-MAD, 10 runs (280 atoms): 813 to 2,110 s each on 16 vCPUs (AMD EPYC, Intel Xeon).", "r²SCAN relaxation of the stack in our DFT code, 10 runs (376 atoms): 216 to 503 s each on 16 vCPUs (AMD EPYC, Intel Xeon)."]}